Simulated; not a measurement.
{"formula": "HgBeTe2", "space_group": "P-4m2", "property": "orbital make-up of the electronic states", "method": {"name": "r²SCAN+rVV10, with Löwdin's projections of the states", "program": "our DFT code", "known_error": "In our tests on 61 crystals, our DFT code and VASP agreed within 0.05 eV on a centre and 1 point on a share nine times in ten, but another choice of orbitals often changes a share by 10 to 60% of itself, and typically moves a centre by 0.1 eV, or by 0.3 for an early metal's d and 0.7 for a metal's p."}, "notes": ["Our DFT code projects the states on free atoms' orbitals, made orthogonal by Löwdin's method, and our own script averages over energy, so counts and shares are approximate.", "A shell's centre is the mean energy of the middle 80% of its filled states, over all its element's atoms, and its marks are the means around their 10% and 90% points. Its count includes its share of the bonds, so a formally empty shell has one too.", "Energies are from the valence-band top, and states are counted down to −17 eV. A shell may have gaps between its marks, so its centre is a mean and needn't be a level. Weight in a distant band can pull a mark far out, and the centre too.", "The shares of the highest filled and the lowest empty state are means over any states that are degenerate with them. Those within 0.3 eV can differ, since a flatter band nearby can outweigh that state.", "These states are calculated without spin–orbit coupling, which would split Hg 5d and Te 5p.", "The remaining notes are on the crystal's structure and ground state.", "Without spin–orbit coupling, a narrow gap in r²SCAN+rVV10 of a compound of Sb, Te, Hg or Tl can be too wide as well as too narrow.", "With spin–orbit coupling a gap in r²SCAN+rVV10 is usually too narrow, so it needn't be nearer the real one than the gap without."], "caution": "Some of these results are doubtful; see the notes after them.", "structure": {"cell": {"a": 4.238, "c": 6.248}, "sites": [["Hg", "1a", 0, 0, 0], ["Be", "1c", 0.5, 0.5, 0.5], ["Te", "2g", 0, 0.5, 0.2919]], "relaxed_in": "r²SCAN+rVV10", "starting_structure": "a calculated one from the Open Quantum Materials Database"}, "values": {"filled_shells": {"Hg 5d": {"electrons_per_atom": 10.0, "centre_eV": -7.23, "lower_mark_eV": -7.5, "upper_mark_eV": -6.4}, "Te 5s": {"electrons_per_atom": 1.7, "centre_eV": -11.59, "lower_mark_eV": -12.2, "upper_mark_eV": -8.0}, "Te 5p": {"electrons_per_atom": 4.5, "centre_eV": -2.87, "lower_mark_eV": -5.9, "upper_mark_eV": -0.9}}, "shares_within_0.3_eV_of_the_valence_band_top_percent": {"Te 5p": 90, "Hg 5d": 5, "the rest": 5}, "shares_within_0.3_eV_of_the_conduction_band_bottom_percent": {"Te 5p": 41, "Te 5s": 1, "Hg 5d": 1, "the rest": 58}, "shares_of_the_highest_filled_state_percent": {"Te 5p": 92, "Hg 5d": 6, "the rest": 3}, "shares_of_the_lowest_empty_state_percent": {"Te 5p": 41, "Hg 5d": 1, "the rest": 58}}, "ground_state": {"method": "r²SCAN+rVV10", "program": "our DFT code", "energy_above_hull_meV_per_atom": 52, "magnetic_order": "none"}, "notes_on_the_results": {"notes": ["The rest of the states lies in shells that aren't named, such as most elements' outer s, or in no orbital, as between the atoms. At the conduction-band bottom it is so large that the named shells are a poor description. Most metals' empty p shells aren't projected on, so their neighbours' counts and shares take in part of that weight."]}, "run_times": {"this_property": ["Our DFT code, r²SCAN+rVV10 single point with density of states (4 atoms, 245 k-points, 1,521-point k-mesh for the density of states): 19 s on 4 vCPUs (AMD EPYC)."]}}